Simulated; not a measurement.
{"material": "amorphous Zr₀.₉Hf₀.₁O₂ on Si", "family": "amorphous insulators on silicon, germanium and other cubic channels", "design": {"channel": "Si", "host": "Zr", "guest": "Hf", "share": 0.1, "nitrogen": 0}, "what": "one periodic stack of amorphous Zr₀.₉Hf₀.₁O₂ and Si(001), with two interfaces", "formula": "Hf4Zr33O90Si88", "method": "A stack is periodic, with two abrupt interfaces on Si(001), and has no native oxide, interlayer, hydrogen or fixed charge. The insulator has just enough extra anions to take the electrons of the faces' cut bonds. The insulator was melted and quenched between the faces by the learned potential PET-MAD, with every mass set to 25 u, under restraints that keep the channel whole, its back bonds free of anions, the anions apart and the film unpolarised. Then r²SCAN relaxed it for up to about eight steps at one k-point, with the channel's inner planes held, and lined up the two sides by the potentials at their atoms. The insulator's edges are medians over 6 cells of the glass alone, which PET-MAD quenched and r²SCAN relaxed. They are from PBE0 with 1/ε∞ of exact exchange, in one snapshot of PET-MAD's zero-point and 300 K vibrations. The channel's edges are HSE06's at r²SCAN's lattice, with the valence edge raised as spin–orbit coupling raises r²SCAN's. The code is our DFT code, but for the channel's lattice and spin–orbit shift and the glass's ε∞, which are VASP's.", "check_against_measurements": {"summary": "This method failed its check, against internal photoemission from one group on 12 channels and photoemission from seven groups on silicon. Between channels, a change in the insulator's conduction edge over the channel's valence edge was 0.68 eV off (root mean square), where 0.5 was allowed and predicting no change gives 0.70. A change of insulator was 0.69 eV off for electrons, against 0.64, and 0.87 for holes, against 0.92. Without silica, both were about twice as far off as predicting no change. Against internal photoemission, the conduction edges of insulators other than silica lay 0.5 eV too low on silicon, on average, and 0.5 eV too high on germanium. Barriers for holes were 0.7 eV too high on average, and Al₂O₃'s and HfO₂'s on silicon 0.9 to 2.3 eV too high. Nine of the alloy channels weren't compared, SiGe among them. The channel's gap, which the barrier for electrons subtracts, is unchecked, as are the density, the permittivity and the bonds.", "properties": {}}, "caveats": ["The potential feels no long-range field, and it sets where the ions near the interface end up, and so the interface's dipole. Melting eight pairs again in r²SCAN moved their mean barriers by up to 0.7 eV, and the standard errors leave that out.", "A stack has a gap if r²SCAN gives it over 0.3 eV at its one k-point. The others are averaged in, and the mean is unsound if they are the majority.", "By our own rule, a cell is partly crystallised if its cations' strongest Bragg peak is over half a perfect crystal's. Glassy ones have 0.15 to 0.4 of it, and some lie between.", "The hybrid's gaps of these glasses can miss those of real films by about 2 eV either way. Silica's is 9.9 eV against a measured 8.9 (Afanas'ev and Stesmans, 2000)."], "why_null": "On silicon, melts by this potential put the conduction edges of Al₂O₃, AlN and ZrO₂ 0.9 to 1.7 eV below those from internal photoemission, so such melts' barriers are left null where the cations are mostly Al or mostly Zr.", "against_photoemission": "This very pair wasn't compared. In the check's ZrO₂ on Si, the insulator's conduction edge over the channel's valence edge is 0.57 eV below the median of 3 series of measurements (whose values span 1.0 eV), and the barrier for holes is 0.30 eV above the median of 3 series of measurements (whose values span 0.6 eV). This design may miss by another amount.", "this_stack": {"electron_barrier_ev": null, "hole_barrier_ev": null, "r2scan_gap_at_one_k_point_ev": 1.083}, "mean_of_all_stacks": {"electron_barrier_ev": null, "hole_barrier_ev": null, "percent_with_a_gap": 100.0}, "partly_crystallised": false, "strongest_bragg_peak_of_the_cations": 0.329, "mean_atom_of_the_channel_faces": {"bonds_to_insulator_anions": 2.062, "bonds_to_insulator_cations": 0.0, "bonds_along_the_face": 0.0, "share_with_under_four_bonds": 0.0}, "largest_force_left_ev_angstrom": 0.12, "quench_ps": 13.8, "structure_from_learned_potential": {"lattice_angstrom": [[10.88, 0.0, 0.0], [0.0, 10.88, 0.0], [0.0, 0.0, 31.755]], "sites_fractional": [["Si", 0.9827, 0.9762, 0.4295], ["Si", 0.2838, 0.279, 0.4286], ["Si", 0.0296, 0.5257, 0.4288], ["Si", 0.2249, 0.7409, 0.4337], ["Si", 0.5122, 0.0286, 0.4242], ["Si", 0.7184, 0.2287, 0.4297], ["Si", 0.4858, 0.4874, 0.4321], ["Si", 0.7679, 0.7793, 0.4337], ["Si", 0.1322, 0.3799, 0.3869], ["Si", 0.3784, 0.1379, 0.3813], ["Si", 0.1233, 0.8745, 0.3852], ["Si", 0.3762, 0.6334, 0.3908], ["Si", 0.6229, 0.3786, 0.3867], ["Si", 0.8743, 0.1267, 0.3894], ["Si", 0.6273, 0.8792, 0.3873], ["Si", 0.8744, 0.6303, 0.3897], ["Si", 0.0015, 0.2516, 0.3453], ["Si", 0.2505, 0.0021, 0.343], ["Si", 0.9985, 0.7483, 0.3429], ["Si", 0.2554, 0.506, 0.344], ["Si", 0.5053, 0.2577, 0.3404], ["Si", 0.7526, 0.0026, 0.3436], ["Si", 0.5011, 0.7522, 0.3449], ["Si", 0.7526, 0.503, 0.3449], ["Si", 0.125, 0.125, 0.2998], ["Si", 0.375, 0.375, 0.2998], ["Si", 0.125, 0.625, 0.2998], ["Si", 0.375, 0.875, 0.2998], ["Si", 0.625, 0.125, 0.2998], ["Si", 0.875, 0.375, 0.2998], ["Si", 0.625, 0.625, 0.2998], ["Si", 0.875, 0.875, 0.2998], ["Si", 0.0, 0.0, 0.257], ["Si", 0.25, 0.25, 0.257], ["Si", 0.0, 0.5, 0.257], ["Si", 0.25, 0.75, 0.257], ["Si", 0.5, 0.0, 0.257], ["Si", 0.75, 0.25, 0.257], ["Si", 0.5, 0.5, 0.257], ["Si", 0.75, 0.75, 0.257], ["Si", 0.125, 0.375, 0.2141], ["Si", 0.375, 0.125, 0.2141], ["Si", 0.125, 0.875, 0.2141], ["Si", 0.375, 0.625, 0.2141], ["Si", 0.625, 0.375, 0.2141], ["Si", 0.875, 0.125, 0.2141], ["Si", 0.625, 0.875, 0.2141], ["Si", 0.875, 0.625, 0.2141], ["Si", 0.0, 0.25, 0.1713], ["Si", 0.25, 0.0, 0.1713], ["Si", 0.0, 0.75, 0.1713], ["Si", 0.25, 0.5, 0.1713], ["Si", 0.5, 0.25, 0.1713], ["Si", 0.75, 0.0, 0.1713], ["Si", 0.5, 0.75, 0.1713], ["Si", 0.75, 0.5, 0.1713], ["Si", 0.125, 0.125, 0.1285], ["Si", 0.375, 0.375, 0.1285], ["Si", 0.125, 0.625, 0.1285], ["Si", 0.375, 0.875, 0.1285], ["Si", 0.625, 0.125, 0.1285], ["Si", 0.875, 0.375, 0.1285], ["Si", 0.625, 0.625, 0.1285], ["Si", 0.875, 0.875, 0.1285], ["Si", 0.0028, 0.9999, 0.085], ["Si", 0.2508, 0.247, 0.0843], ["Si", 0.0009, 0.4997, 0.0853], ["Si", 0.2488, 0.7513, 0.0867], ["Si", 0.4991, 0.0029, 0.0858], ["Si", 0.7511, 0.2475, 0.0858], ["Si", 0.5034, 0.5, 0.0857], ["Si", 0.7505, 0.7462, 0.0856], ["Si", 0.1281, 0.3759, 0.042], ["Si", 0.3779, 0.1247, 0.0402], ["Si", 0.1277, 0.8749, 0.0421], ["Si", 0.3784, 0.6302, 0.0454], ["Si", 0.6278, 0.3722, 0.0431], ["Si", 0.8788, 0.1256, 0.0427], ["Si", 0.6215, 0.8714, 0.0458], ["Si", 0.8762, 0.6241, 0.0417], ["Si", 0.9808, 0.2744, 0.9999], ["Si", 0.2685, 0.981, 0.9986], ["Si", 0.0278, 0.7245, 0.0011], ["Si", 0.2552, 0.5097, 0.0028], ["Si", 0.4807, 0.2765, 0.9993], ["Si", 0.7549, 0.9869, 0.0056], ["Si", 0.476, 0.7748, 0.0012], ["Si", 0.7684, 0.4789, 0.0007], ["Zr", 0.3178, 0.744, 0.6563], ["O", 0.8058, 0.2269, 0.8159], ["Zr", 0.6582, 0.3869, 0.8227], ["O", 0.9518, 0.2607, 0.543], ["O", 0.0929, 0.3631, 0.6515], ["O", 0.4847, 0.7705, 0.7777], ["Zr", 0.2481, 0.024, 0.4819], ["Zr", 0.843, 0.0744, 0.8477], ["O", 0.8218, 0.4655, 0.7964], ["O", 0.5201, 0.2567, 0.9492], ["O", 0.783, 0.6977, 0.8998], ["O", 0.2949, 0.0047, 0.541], ["O", 0.9938, 0.0031, 0.8928], ["O", 0.8485, 0.3754, 0.7072], ["O", 0.2873, 0.2666, 0.813], ["Zr", 0.3883, 0.1243, 0.8519], ["O", 0.2063, 0.8184, 0.7955], ["O", 0.8791, 0.1648, 0.6371], ["Zr", 0.9444, 0.4772, 0.6665], ["O", 0.1287, 0.6121, 0.9922], ["O", 0.5135, 0.4721, 0.8965], ["Zr", 0.613, 0.8276, 0.8218], ["O", 0.0732, 0.3056, 0.7744], ["O", 0.7834, 0.213, 0.8988], ["O", 0.4873, 0.0463, 0.8951], ["O", 0.9706, 0.7716, 0.8617], ["O", 0.5296, 0.5176, 0.7229], ["Zr", 0.6106, 0.6471, 0.5215], ["O", 0.5454, 0.5405, 0.4753], ["Zr", 0.6275, 0.3932, 0.6904], ["O", 0.6317, 0.2081, 0.6739], ["Hf", 0.2565, 0.2183, 0.7542], ["O", 0.8753, 0.3776, 0.9815], ["O", 0.0114, 0.8012, 0.7472], ["O", 0.0667, 0.013, 0.4695], ["Zr", 0.494, 0.0693, 0.6758], ["O", 0.2474, 0.2035, 0.471], ["O", 0.5354, 0.7109, 0.9606], ["Zr", 0.3203, 0.1375, 0.5913], ["O", 0.4799, 0.4062, 0.6499], ["O", 0.3935, 0.9111, 0.6959], ["O", 0.2955, 0.2335, 0.8998], ["Zr", 0.8687, 0.3872, 0.5105], ["Zr", 0.3473, 0.8927, 0.7566], ["O", 0.457, 0.016, 0.6124], ["O", 0.2334, 0.476, 0.8794], ["O", 0.5498, 0.7532, 0.8715], ["O", 0.6546, 0.3035, 0.7585], ["O", 0.2981, 0.5576, 0.6387], ["O", 0.6162, 0.1242, 0.4432], ["O", 0.8836, 0.1323, 0.7367], ["O", 0.9076, 0.9379, 0.6911], ["O", 0.1466, 0.145, 0.6003], ["Zr", 0.9021, 0.3597, 0.9068], ["O", 0.7816, 0.5387, 0.5325], ["O", 0.7614, 0.2932, 0.4732], ["O", 0.0422, 0.5913, 0.7089], ["O", 0.0139, 0.7526, 0.9499], ["Zr", 0.9882, 0.7713, 0.6818], ["O", 0.6615, 0.0715, 0.978], ["O", 0.9853, 0.4592, 0.4716], ["Hf", 0.6319, 0.1205, 0.9206], ["O", 0.8383, 0.8983, 0.9764], ["Zr", 0.1554, 0.4123, 0.8266], ["Zr", 0.3383, 0.7918, 0.5407], ["O", 0.7461, 0.9755, 0.8943], ["O", 0.5468, 0.2287, 0.8348], ["O", 0.3711, 0.8757, 0.9864], ["Zr", 0.8872, 0.3134, 0.7649], ["O", 0.5981, 0.5273, 0.5779], ["O", 0.4961, 0.7373, 0.6355], ["O", 0.6973, 0.0025, 0.8132], ["O", 0.0353, 0.283, 0.8703], ["O", 0.9791, 0.9952, 0.8104], ["O", 0.4263, 0.1492, 0.7386], ["O", 0.7086, 0.5232, 0.9579], ["O", 0.2847, 0.5396, 0.9511], ["O", 0.0414, 0.5676, 0.8117], ["O", 0.0247, 0.2416, 0.9513], ["O", 0.2796, 0.3643, 0.7194], ["O", 0.262, 0.5274, 0.7881], ["Zr", 0.6134, 0.6234, 0.9129], ["O", 0.7541, 0.7202, 0.8136], ["Zr", 0.1317, 0.1346, 0.9089], ["O", 0.1496, 0.819, 0.6683], ["O", 0.3937, 0.6144, 0.5429], ["Zr", 0.1189, 0.8776, 0.8489], ["Zr", 0.593, 0.1287, 0.7748], ["O", 0.219, 0.0347, 0.8608], ["Zr", 0.5874, 0.8587, 0.6041], ["O", 0.5195, 0.8199, 0.5422], ["Hf", 0.7818, 0.0806, 0.6807], ["Zr", 0.3713, 0.3955, 0.9199], ["Zr", 0.4255, 0.498, 0.5929], ["Zr", 0.2866, 0.3646, 0.6587], ["O", 0.2751, 0.7942, 0.5968], ["O", 0.6673, 0.9687, 0.6474], ["O", 0.9124, 0.4345, 0.603], ["O", 0.343, 0.1816, 0.6564], ["Zr", 0.0045, 0.9914, 0.7483], ["O", 0.44, 0.0012, 0.803], ["O", 0.6343, 0.0276, 0.7252], ["O", 0.2984, 0.7037, 0.7292], ["O", 0.7328, 0.5008, 0.6546], ["O", 0.1848, 0.0426, 0.7471], ["O", 0.5394, 0.5149, 0.8114], ["O", 0.4187, 0.983, 0.4606], ["Hf", 0.8705, 0.6091, 0.8434], ["Zr", 0.8757, 0.8485, 0.9159], ["O", 0.2526, 0.8085, 0.48], ["O", 0.3819, 0.3836, 0.4446], ["Zr", 0.1414, 0.6223, 0.9176], ["O", 0.2065, 0.7627, 0.8881], ["O", 0.7675, 0.4619, 0.8728], ["Zr", 0.1337, 0.6559, 0.762], ["O", 0.7193, 0.7455, 0.581], ["O", 0.7067, 0.7369, 0.4776], ["O", 0.1275, 0.6311, 0.4447], ["O", 0.2017, 0.0428, 0.9581], ["O", 0.3407, 0.3291, 0.5866], ["Zr", 0.4347, 0.5877, 0.7668], ["O", 0.8767, 0.8789, 0.445], ["Zr", 0.9978, 0.2532, 0.603], ["O", 0.9888, 0.5263, 0.8977], ["O", 0.9096, 0.6552, 0.6405], ["O", 0.3711, 0.3807, 0.9895], ["Zr", 0.7764, 0.5744, 0.5977]]}, "structure_after_r2scan": {"lattice_angstrom": [[10.88, 0.0, 0.0], [0.0, 10.88, 0.0], [0.0, 0.0, 31.755]], "sites_fractional": [["Si", 0.9841, 0.9771, 0.4268], ["Si", 0.2845, 0.2756, 0.4272], ["Si", 0.0277, 0.5231, 0.4273], ["Si", 0.2224, 0.7384, 0.431], ["Si", 0.5133, 0.0286, 0.4228], ["Si", 0.7188, 0.2289, 0.4284], ["Si", 0.4813, 0.4883, 0.4308], ["Si", 0.7722, 0.7796, 0.4293], ["Si", 0.1314, 0.3769, 0.3868], ["Si", 0.3797, 0.1373, 0.3802], ["Si", 0.1239, 0.8749, 0.3835], ["Si", 0.3746, 0.6332, 0.3896], ["Si", 0.6229, 0.3803, 0.387], ["Si", 0.8744, 0.1282, 0.3886], ["Si", 0.6267, 0.8792, 0.3862], ["Si", 0.8752, 0.6279, 0.3881], ["Si", 0.0013, 0.2514, 0.3445], ["Si", 0.2515, 0.0024, 0.3422], ["Si", 0.9987, 0.7477, 0.342], ["Si", 0.254, 0.5043, 0.3436], ["Si", 0.5064, 0.2589, 0.3401], ["Si", 0.7527, 0.003, 0.343], ["Si", 0.5009, 0.7518, 0.3441], ["Si", 0.7518, 0.5021, 0.344], ["Si", 0.125, 0.125, 0.2998], ["Si", 0.375, 0.375, 0.2998], ["Si", 0.125, 0.625, 0.2998], ["Si", 0.375, 0.875, 0.2998], ["Si", 0.625, 0.125, 0.2998], ["Si", 0.875, 0.375, 0.2998], ["Si", 0.625, 0.625, 0.2998], ["Si", 0.875, 0.875, 0.2998], ["Si", 0.0, 0.0, 0.257], ["Si", 0.25, 0.25, 0.257], ["Si", 0.0, 0.5, 0.257], ["Si", 0.25, 0.75, 0.257], ["Si", 0.5, 0.0, 0.257], ["Si", 0.75, 0.25, 0.257], ["Si", 0.5, 0.5, 0.257], ["Si", 0.75, 0.75, 0.257], ["Si", 0.125, 0.375, 0.2141], ["Si", 0.375, 0.125, 0.2141], ["Si", 0.125, 0.875, 0.2141], ["Si", 0.375, 0.625, 0.2141], ["Si", 0.625, 0.375, 0.2141], ["Si", 0.875, 0.125, 0.2141], ["Si", 0.625, 0.875, 0.2141], ["Si", 0.875, 0.625, 0.2141], ["Si", 0.0, 0.25, 0.1713], ["Si", 0.25, 0.0, 0.1713], ["Si", 0.0, 0.75, 0.1713], ["Si", 0.25, 0.5, 0.1713], ["Si", 0.5, 0.25, 0.1713], ["Si", 0.75, 0.0, 0.1713], ["Si", 0.5, 0.75, 0.1713], ["Si", 0.75, 0.5, 0.1713], ["Si", 0.125, 0.125, 0.1285], ["Si", 0.375, 0.375, 0.1285], ["Si", 0.125, 0.625, 0.1285], ["Si", 0.375, 0.875, 0.1285], ["Si", 0.625, 0.125, 0.1285], ["Si", 0.875, 0.375, 0.1285], ["Si", 0.625, 0.625, 0.1285], ["Si", 0.875, 0.875, 0.1285], ["Si", 0.0027, 0.9984, 0.0848], ["Si", 0.25, 0.2467, 0.0841], ["Si", 0.0002, 0.499, 0.0848], ["Si", 0.2487, 0.7498, 0.0862], ["Si", 0.4988, 0.0015, 0.0857], ["Si", 0.7505, 0.2466, 0.0856], ["Si", 0.5025, 0.4995, 0.0853], ["Si", 0.75, 0.7455, 0.0854], ["Si", 0.1252, 0.3732, 0.0409], ["Si", 0.3738, 0.1203, 0.0399], ["Si", 0.1241, 0.87, 0.0412], ["Si", 0.3755, 0.6267, 0.0442], ["Si", 0.6231, 0.3678, 0.0424], ["Si", 0.8758, 0.1213, 0.0422], ["Si", 0.6179, 0.8673, 0.0454], ["Si", 0.872, 0.6203, 0.0407], ["Si", 0.9765, 0.2692, 0.9996], ["Si", 0.265, 0.9754, 0.9982], ["Si", 0.0241, 0.7181, 0.0001], ["Si", 0.2533, 0.5052, 0.0013], ["Si", 0.4754, 0.2701, 0.9987], ["Si", 0.7505, 0.9825, 0.0053], ["Si", 0.4724, 0.7715, 0.0003], ["Si", 0.7629, 0.4735, 0.0001], ["Zr", 0.3086, 0.7277, 0.6562], ["O", 0.7824, 0.2066, 0.812], ["Zr", 0.6452, 0.3729, 0.823], ["O", 0.9553, 0.2507, 0.5407], ["O", 0.0795, 0.3508, 0.6475], ["O", 0.4703, 0.7538, 0.7762], ["Zr", 0.249, 0.0175, 0.4803], ["Zr", 0.8299, 0.0612, 0.8468], ["O", 0.8085, 0.4485, 0.7956], ["O", 0.5105, 0.2467, 0.948], ["O", 0.7708, 0.6875, 0.8983], ["O", 0.2866, 0.9942, 0.5401], ["O", 0.9833, 0.9898, 0.8918], ["O", 0.8358, 0.3583, 0.7053], ["O", 0.2723, 0.2517, 0.8115], ["Zr", 0.3757, 0.1088, 0.8511], ["O", 0.1884, 0.8042, 0.7941], ["O", 0.8624, 0.1503, 0.6342], ["Zr", 0.9295, 0.4603, 0.6644], ["O", 0.1252, 0.6064, 0.9892], ["O", 0.5034, 0.4599, 0.8945], ["Zr", 0.6005, 0.8104, 0.8198], ["O", 0.0569, 0.2924, 0.7737], ["O", 0.7691, 0.2049, 0.8958], ["O", 0.4782, 0.0349, 0.8936], ["O", 0.9554, 0.761, 0.8598], ["O", 0.5062, 0.5001, 0.7202], ["Zr", 0.6217, 0.6478, 0.5177], ["O", 0.5342, 0.5466, 0.4747], ["Zr", 0.6092, 0.3758, 0.689], ["O", 0.6178, 0.1922, 0.6717], ["Hf", 0.2446, 0.2028, 0.7528], ["O", 0.8702, 0.3715, 0.9809], ["O", 0.9966, 0.786, 0.7451], ["O", 0.0681, 0.0125, 0.467], ["Zr", 0.4804, 0.0554, 0.6754], ["O", 0.2504, 0.1972, 0.4692], ["O", 0.5307, 0.7062, 0.9594], ["Zr", 0.3046, 0.1185, 0.5911], ["O", 0.465, 0.3867, 0.6472], ["O", 0.3776, 0.8982, 0.6962], ["O", 0.2839, 0.2207, 0.8982], ["Zr", 0.8712, 0.3822, 0.5105], ["Zr", 0.3323, 0.8753, 0.7565], ["O", 0.4476, 0.0034, 0.6122], ["O", 0.2196, 0.4608, 0.8786], ["O", 0.5389, 0.737, 0.8694], ["O", 0.639, 0.2915, 0.7563], ["O", 0.2887, 0.5432, 0.6367], ["O", 0.6168, 0.1246, 0.4421], ["O", 0.8714, 0.1179, 0.7342], ["O", 0.8969, 0.9243, 0.689], ["O", 0.1308, 0.1228, 0.6016], ["Zr", 0.8898, 0.3503, 0.9075], ["O", 0.7766, 0.5325, 0.5318], ["O", 0.7639, 0.2926, 0.4723], ["O", 0.024, 0.5747, 0.7077], ["O", 0.0045, 0.7435, 0.9487], ["Zr", 0.9718, 0.7547, 0.68], ["O", 0.6576, 0.0662, 0.9768], ["O", 0.982, 0.4589, 0.4708], ["Hf", 0.6221, 0.1102, 0.9198], ["O", 0.8308, 0.8919, 0.9754], ["Zr", 0.1419, 0.3954, 0.826], ["Zr", 0.3197, 0.7711, 0.54], ["O", 0.7362, 0.9659, 0.8938], ["O", 0.5303, 0.2166, 0.8327], ["O", 0.3698, 0.8736, 0.9843], ["Zr", 0.8723, 0.2987, 0.7634], ["O", 0.5774, 0.5226, 0.5729], ["O", 0.4906, 0.7257, 0.6388], ["O", 0.6836, 0.9853, 0.8128], ["O", 0.0186, 0.271, 0.8693], ["O", 0.9637, 0.9825, 0.8086], ["O", 0.4158, 0.1405, 0.7381], ["O", 0.7023, 0.5123, 0.9565], ["O", 0.2798, 0.53, 0.949], ["O", 0.0274, 0.5532, 0.8108], ["O", 0.0171, 0.2337, 0.9506], ["O", 0.2589, 0.3491, 0.7177], ["O", 0.2463, 0.5112, 0.7866], ["Zr", 0.6031, 0.6118, 0.9125], ["O", 0.7423, 0.7039, 0.8109], ["Zr", 0.1212, 0.1226, 0.9088], ["O", 0.1341, 0.7933, 0.6658], ["O", 0.3342, 0.5918, 0.5452], ["Zr", 0.1053, 0.8651, 0.8483], ["Zr", 0.5843, 0.1164, 0.7742], ["O", 0.2058, 0.0222, 0.8596], ["Zr", 0.5707, 0.8439, 0.6037], ["O", 0.5017, 0.7905, 0.5411], ["Hf", 0.7696, 0.0648, 0.6787], ["Zr", 0.3625, 0.3825, 0.9189], ["Zr", 0.4069, 0.4787, 0.5882], ["Zr", 0.2752, 0.3511, 0.6573], ["O", 0.277, 0.7947, 0.5987], ["O", 0.6551, 0.9518, 0.6464], ["O", 0.8918, 0.4177, 0.6006], ["O", 0.3291, 0.1664, 0.6562], ["Zr", 0.9908, 0.9767, 0.7467], ["O", 0.4252, 0.9868, 0.8013], ["O", 0.6228, 0.0155, 0.7243], ["O", 0.2824, 0.6882, 0.7283], ["O", 0.7147, 0.4831, 0.6532], ["O", 0.1704, 0.0294, 0.7453], ["O", 0.5291, 0.4999, 0.8086], ["O", 0.4207, 0.9804, 0.4592], ["Hf", 0.8582, 0.597, 0.8425], ["Zr", 0.8647, 0.8374, 0.9157], ["O", 0.2506, 0.8046, 0.4775], ["O", 0.3805, 0.3821, 0.4432], ["Zr", 0.1313, 0.6094, 0.9172], ["O", 0.1933, 0.7482, 0.8859], ["O", 0.7552, 0.452, 0.8718], ["Zr", 0.1168, 0.6396, 0.7606], ["O", 0.7065, 0.7338, 0.5791], ["O", 0.7126, 0.7357, 0.4738], ["O", 0.1246, 0.6297, 0.4426], ["O", 0.195, 0.034, 0.9572], ["O", 0.3229, 0.3082, 0.5846], ["Zr", 0.4181, 0.5705, 0.7655], ["O", 0.8787, 0.8791, 0.442], ["Zr", 0.9869, 0.2362, 0.6014], ["O", 0.9768, 0.5146, 0.8974], ["O", 0.8927, 0.6369, 0.639], ["O", 0.3651, 0.3733, 0.9878], ["Zr", 0.7566, 0.5594, 0.5972]]}, "definitions": "The barrier for holes is the channel's valence edge less the insulator's, and that for electrons is the insulator's conduction edge less the channel's. By our own rule, the glass's valence edge passes over one filled level for every 20 anions, which in oxides usually puts it 0.2 to 0.7 eV under the highest, and with nitrogen can put it further. Its conduction edge passes over up to as many empty levels that are spread over fewer than ten atoms.", "run_times": ["r²SCAN and HSE06 on the channel's crystal in our DFT code (8 atoms): 26 s on 16 vCPUs (Intel Xeon).", "melt, quench and vibrations of the glass with PET-MAD, 6 runs (99 atoms): 2,124 to 2,845 s each on 4 vCPUs (AMD EPYC).", "r²SCAN relaxation of the glass in our DFT code, 6 runs (99 atoms): 138 to 307 s each on 16 vCPUs (AMD EPYC).", "levels of the glass in our DFT code, once with HSE06 and twice with dielectric-dependent PBE0, 6 runs (99 atoms): 221 to 571 s each on 16 vCPUs (AMD EPYC, Intel Xeon).", "melt and quench of the insulator on the channel with PET-MAD, 10 runs (215 atoms): 540 to 1,748 s each on 16 vCPUs (AMD EPYC, Intel Xeon).", "r²SCAN relaxation of the stack in our DFT code, 10 runs (215 atoms): 128 to 600 s each on 16 vCPUs (AMD EPYC, Intel Xeon)."]}